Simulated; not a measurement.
{"formula": "CaV4O9", "space_group": "P4/n", "property": "core-level shift in X-ray photoemission", "of": {"line": "V 2p", "reference": "vanadium, in space group 229"}, "method": {"name": "r²SCAN without a U or spin–orbit coupling, with a core electron taken out of one atom in a supercell of 56 atoms, and the valence electrons relaxed (ΔSCF). Our own script subtracts the reference crystal's result", "program": "VASP 6.6.1, with our DFT code and pydefect 0.10.1 for a charged supercell's images", "known_error": "Our only tests on magnets were ten lines of Fe, Co, Ni, NiO, Co₃Sn₂S₂, CuBi₂O₄ and VN (to which r²SCAN gives moments), of which divalent Cu's lay 1.5 eV below the measured one, and the others from 0.7 below to 0.4 above, while in ionic oxides without moments most lines were about 1 eV too high."}, "notes": ["The hole leaves the supercell charged. The screening part includes a correction of +0.54 eV for its periodic images, with the electrons' permittivity of 4.2 to 4.3 that our DFT code gives in PBEsol+U.", "Counted from the valence band's top, as the known error's measurements of such crystals are too, a shift tells as much of that top as of the atom's charge. Counted from the Fermi level, as most spectra are, the line would lie higher by up to that top's real distance from the conduction band. The top is r²SCAN's, whose error differs between kinds of state, so a small shift between two crystals with unlike tops may be the functional's.", "A positive shift is a higher binding energy than the reference's. The initial-state part is from the level's depth in the ground state, and the screening part is positive where the hole is screened less well than in the reference. Satellites, vibrations and surfaces are left out.", "The level's depth is from the crystal's own cell, and the screening part from two runs of the supercell with the same settings, with the hole and without. There the hole's atom is a species of its own, and the others may have softer PAW files.", "The reference was calculated at its measured structure.", "The remaining notes are on the crystal's structure and ground state.", "r²SCAN+U can choose the wrong magnetic order, or give one to a crystal that really has none.", "A U can give moments to a compound with one d electron that really has none, as it does the metal SrVO₃, and VO₂, whose ions really pair."], "caution": "Some of these results are doubtful; see the notes after them.", "values": {"binding_energy_shift_eV": null, "counted_from": "the valence band's top", "reference_counted_from": "the Fermi level"}, "structure": {"origin_choice": 2, "cell": {"a": 8.303, "c": 5.007}, "sites": [["Ca", "2c", 0.25, 0.25, 0.3361], ["V", "8g", 0.0367, 0.6589, 0.1306], ["O", "2a", 0.25, 0.75, 0], ["O", "8g", 0.0002, 0.3227, 0.5552], ["O", "8g", 0.0434, 0.1431, 0.0334]], "relaxed_in": "r²SCAN+U (U = 1 eV on V)", "starting_structure": "a measured one from the Crystallography Open Database"}, "ground_state": {"method": "r²SCAN+U", "program": "our DFT code", "energy_above_hull_meV_per_atom": 6, "magnetic_order": "antiferromagnetic", "kind_of_order_is_decided_in_this_method": false}, "notes_on_the_results": {"notes": ["Without any hole, VASP's electrons ended with other moments or a much narrower gap, and so not in the crystal's own state. These numbers are that other state's, and aren't counted as this crystal's values.", "These are the figures that aren't counted. V: 514.80 eV, which is 2.70 higher than in vanadium: +1.11 from the level's depth in the ground state, and +1.59 from the screening of the hole.", "The spins were started in the crystal's antiferromagnetic order, but without its U. The reference, vanadium, is calculated with no moments allowed, so any shift includes what the moments themselves do. The calculated moment on V, if it is real, would split the line into a multiplet. That is left out, since the level is averaged over both spins, so a spectrum's tallest peak may lie elsewhere. The hole changes its atom's valence moment from 0.7 to 1.4 μB. A real line then has satellites, and this is the energy of its best screened part.", "In r²SCAN, whose gaps are usually too narrow, the hole pulls an empty level down to the valence band, and 0.5 electrons fall into it. That makes the energy less sure than usual. If a real hole does so too, its line has satellites, and this is the energy of its best screened part.", "The remaining notes are on the crystal's structure and ground state.", "Learned potentials relaxed some other structures of this formula and put them higher, and DFT didn't calculate them, so one may still be lower.", "The magnetic order is undecided, since the lowest states are too close to rank with confidence."]}, "run_times": {"this_property": ["Our DFT code, PBEsol+U DFPT permittivity and Born charges with their ground state (56 atoms, 36 k-points, 144-point k-mesh for the field's response in a reduced basis, spin-polarised): 11 min on 32 vCPUs (AMD EPYC).", "pydefect, image-charge correction: 1 s on 4 vCPUs (Intel Xeon).", "Its runs, timed or not, include those on its reference."]}}